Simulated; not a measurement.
{"formula": "BaAgP", "space_group": "P6_3/mmc", "property": "effective masses", "method": {"name": "r²SCAN+rVV10 without spin–orbit coupling or phonons, as the bare bands' conductivity masses, averaged over each edge's carriers at 300 K", "program": "The DFT code and BoltzTraP2 26.3.1"}, "notes": ["A carrier's mass is the harmonic mean over directions.", "The distance to the next band is the least at one k-point, among the states within 0.1 eV of the edge.", "Spin–orbit coupling splits a degenerate valence top, and can make the holes' density-of-states mass lighter."], "caution": "Some of these results are doubtful; see the notes after them.", "structure": {"cell": {"a": 4.483, "c": 8.865}, "sites": [["Ba", "2a", 0, 0, 0], ["Ag", "2c", "1/3", "2/3", 0.25], ["P", "2d", "1/3", "2/3", 0.75]], "relaxed_in": "r²SCAN+rVV10", "starting_structure": "a measured one from the Crystallography Open Database"}, "values": {"electron_mass_mₑ": 0.52, "electron_masses_by_direction_mₑ": {"in the ab plane": 0.43, "along c": 0.92}, "electron_density_of_states_mass_mₑ": 1.1, "effective_density_of_conduction_states_at_300_K_per_cm3": 2.9e+19, "conduction_bottom_at": "M", "distance_to_the_next_conduction_band_eV": 0.06, "hole_mass_mₑ": 0.22, "hole_masses_by_direction_mₑ": {"in the ab plane": 0.16, "along c": 0.95}, "hole_density_of_states_mass_mₑ": 0.43, "effective_density_of_valence_states_at_300_K_per_cm3": 7e+18, "valence_top_at": "Γ", "distance_to_the_next_valence_band_eV": 0.0}, "ground_state": {"method": "r²SCAN+rVV10", "program": "dft", "energy_above_hull_meV_per_atom": 0, "magnetic_order": "none"}, "notes_on_the_results": {"notes": ["Two bands meet at the valence top.", "The gap of these bands, 0.39 eV, is well under HSE06's with spin–orbit coupling, 0.73, so a light band's mass is probably too light.", "The remaining notes are on the crystal's structure and ground state.", "In r²SCAN+rVV10, a gap as narrow as this crystal's is often half the real one, or less."], "on_the_method": {"known_error": "These bands' gap is far from HSE06's, which our tests don't cover, and a light band's mass can then be off by a factor of two or more."}}, "run_times": {"this_property": ["r²SCAN+rVV10 single point with band energies, 4 runs (6 atoms, 196 k-points): from 5 s (bands at 36 k-points) to 15 s (bands at 140 k-points) on 4 vCPUs (AMD EPYC), summing to 45 s.", "r²SCAN+rVV10 single point with band energies, 2 runs (6 atoms, 196 k-points, bands at 320 k-points): 12 to 13 s each on 16 vCPUs.", "BoltzTraP2, band interpolation and Boltzmann transport (6 atoms, 6 bands, 330 irreducible k-points): 23 s on 4 vCPUs (Intel Xeon).", "Together these used 11 vCPU-minutes."]}}